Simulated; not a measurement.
{"formula": "CsCaP3O9", "space_group": "Pnma", "property": "band gap", "method": {"name": "HSE06, without phonons or spin–orbit coupling, but for the values that name the coupling", "program": "dft"}, "notes": ["Coordinates of k are in the reciprocal axes of the conventional cell."], "values": {"band_gap_eV": 7.15, "gap_type": "indirect", "valence_top_at": "zone-boundary point k = (0, 0.5, 0)", "conduction_bottom_at": "Γ", "least_direct_gap_eV": 7.27, "least_direct_gap_at": "Γ", "band_gap_with_spin_orbit_eV": 7.15}, "structure": {"cell": {"a": 9.978, "b": 7.581, "c": 12.726}, "sites": [["Cs", "4c", 0.1075, 0.25, 0.0861], ["Ca", "4c", 0.4874, 0.25, 0.7231], ["P", "4c", 0.2133, 0.25, 0.5423], ["P", "8d", 0.2498, 0.0526, 0.3517], ["O", "4c", 0.1122, 0.25, 0.6267], ["O", "4c", 0.2886, 0.25, 0.3146], ["O", "4c", 0.3593, 0.25, 0.5675], ["O", "8d", 0.1218, 0.0443, 0.8659], ["O", "8d", 0.1463, 0.5184, 0.2795], ["O", "8d", 0.1817, 0.0861, 0.4646]], "relaxed_in": "r²SCAN", "starting_structure": "a measured one from the Crystallography Open Database"}, "ground_state": {"method": "r²SCAN", "program": "dft", "energy_above_hull_meV_per_atom": 0, "band_gap_eV": 6.11, "magnetic_order": "none"}, "notes_on_the_results": {"notes": ["Spin–orbit coupling doesn't change the gap in r²SCAN on this structure, and so is taken not to change HSE06's."], "on_the_method": {"known_error": "In our tests on 19 crystals other than halides to which it gave over 6 eV, HSE06 missed the measured gap, mostly an edge of absorption, by 0.65 eV on average, and was usually too narrow."}}, "run_times": {"this_property": ["HSE06 single point with band energies (56 atoms, 8 k-points, bands at 5 k-points): 35 s on 32 vCPUs (AMD EPYC).", "r²SCAN+SOC single point with band energies (56 atoms, 12 k-points, with a search for the band edges over many further k-points): 53 s on 16 vCPUs (AMD EPYC).", "Together these used 33 vCPU-minutes.", "Of these, the runs added for a study of the band edges with spin–orbit coupling (methods run: r²SCAN+SOC) used 14 vCPU-minutes.", "A calculation may also rest on runs that weren't added for it."]}}